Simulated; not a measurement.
{"formula": "SrTiO3", "space_group": "P4mm", "property": "point defect", "of": {"defect": "Al on Ti's site"}, "method": {"name": "HSE06 supercell at one k-point, with the atoms held where r²SCAN left them after a search in PBEsol, and corrected for its size", "program": "VASP 6.6.1, with our DFT code for the band gap and the permittivities, and pydefect 0.10.1 for the correction", "known_error": "Only two deep acceptors' levels were checked, which were 0.06 and 0.13 eV deeper than measured."}, "notes": ["This Al has no valence electron left to give once the defect's charge is −1, so at +1 the further holes are on the host's atoms. Only the nearest neighbours are listed, so longer bonds may be left out.", "In such a compound of Ti, HSE06's gap may be too wide as well as too narrow, and the levels' depths err with it.", "The remaining notes are on the crystal's structure and ground state.", "The gap in r²SCAN is typically 20 to 30% too narrow, by our tests."], "caution": "Some of these results are doubtful; see the notes after them.", "structure": {"cell": {"a": 3.904, "c": 3.922}, "sites": [["Sr", "1a", 0, 0, 0], ["Ti", "1b", 0.5, 0.5, 0.4965], ["O", "1b", 0.5, 0.5, 0.0161], ["O", "2c", 0.5, 0, 0.516]], "relaxed_in": "r²SCAN", "starting_structure": "a calculated one from the Open Quantum Materials Database"}, "values": {"host_band_gap_eV": 3.36, "stable_charges": [1, -1], "transition_levels": [{"charges": "+1/-1", "above_valence_band_eV": 0.54, "below_conduction_band_eV": 2.82}]}, "ground_state": {"method": "r²SCAN", "program": "our DFT code", "energy_above_hull_meV_per_atom": 0, "magnetic_order": "none"}, "notes_on_the_results": {"notes": ["By its imaginary polar vibration the perfect crystal would distort at 0 K, and these numbers are for the undistorted form.", "Charges from +1 to −1 were calculated, in a supercell of 60 atoms whose images lie 9.6 Å apart. There, at one mean-value k-point, away from Γ, VASP relaxed nine defect structures with PBEsol, and then, with r²SCAN, the best at each charge that the defect held. A relaxation stops, often at its first step in the second functional, once it is predicted to gain under 4 meV more in the first or 8 meV in the second, and that gain is counted. One that runs out of steps may have up to 50 meV left. The size correction (after Kumagai and Oba) uses a static permittivity taken as 109 to over 200 by axis. In our DFT code's perturbation theory with r²SCAN a polar vibration is imaginary, at 51i cm⁻¹, so the crystal has no static permittivity of its own, and that vibration is taken as real and very soft.", "VASP then ran HSE06 on three of the defect's structures and on the perfect cell, with the atoms held. Those are the states that were stable in r²SCAN or might become so, and the hybrid hasn't tested any other charge. The valence-band top is the perfect cell's highest level, moved by r²SCAN's step from its k-point to the true top, and the gap of 3.4 eV is HSE06's by our DFT code.", "As the Fermi level rises through the gap, the defect's charge goes from +1 to −1. (+1/−1) lies 0.54 eV above the valence-band top and 2.82 eV below the conduction-band bottom. It takes more than one electron at once (negative U), and there the charge 0 lies 0.29 eV higher.", "Counting from the valence-band top, the study from r²SCAN's energies, in the same gap, has (+1/−1) at 0.41 eV.", "At a charge of −1, it has 6 O at 1.93 Å, where Ti had 6 O at 1.88 to 2.04 Å. At a charge of +1, it has 6 O at 1.80 to 1.95 Å, where Ti had 6 O at 1.88 to 2.04 Å, and lies 0.3 Å off the site, and two O have formed a bond of 1.56 Å.", "At a charge of +1, HSE06 leaves a force of 0.9 eV/Å, net of any in the perfect cell, on an atom, so that state might gain up to some tenths of an eV by relaxing."]}, "run_times": {"this_property": ["Our DFT code, r²SCAN single point, 2 runs (5 atoms): 5 s (128 k-points) and 13 s (588 k-points) on 4 vCPUs.", "Our DFT code, HSE06 single point with band energies (5 atoms, 128 k-points, bands at 2 k-points): 11 s on 16 vCPUs (AMD EPYC).", "Our DFT code, r²SCAN single point with band energies (5 atoms, 384 k-points, bands at 4 k-points): 6 s on 4 vCPUs (AMD EPYC).", "Our DFT code, r²SCAN DFPT Γ-point phonons, permittivity and Born charges with their ground state (5 atoms, 250 k-points, further k-points of its own for the field's response): 21 s on 4 vCPUs (AMD EPYC).", "pydefect, finite-size charge corrections, 15 runs: 2 to 3 s each on 4 vCPUs (AMD EPYC), summing to 41 s.", "Its runs, timed or not, include those on the perfect crystal, and the semilocal search for the defect's structures."]}}